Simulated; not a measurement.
{"formula": "Ba3Ag4In2", "space_group": "C2/m", "property": "orbital make-up of the electronic states", "method": {"name": "r²SCAN, with Löwdin's projections of the states", "program": "our DFT code", "known_error": "In our tests on 61 crystals, our DFT code and VASP agreed within 0.05 eV on a centre and 1 point on a share nine times in ten, but another choice of orbitals often changes a share by 10 to 60% of itself, and typically moves a centre by 0.1 eV, or by 0.3 for an early metal's d and 0.7 for a metal's p."}, "notes": ["Our DFT code projects the states on free atoms' orbitals, made orthogonal by Löwdin's method, and our own script averages over energy, so counts and shares are approximate.", "A shell's centre is the mean energy of the middle 80% of its filled states, over all its element's atoms, and its marks are the means around their 10% and 90% points. Its count includes its share of the bonds, so a formally empty shell has one too.", "Energies are from the Fermi level, and states are counted down to −12 eV, or −17 for Ba 5p, In 5s and In 5p. A shell may have gaps between its marks, so its centre is a mean and needn't be a level. Weight in a distant band can pull a mark far out, and the centre too.", "Densities of states are of both spins, and are converged to about 5%, except beside narrow peaks and in dips. Those at the Fermi level are averaged over about 0.1 eV, so beside a steep edge they take in its tail.", "The rest of the states lies in shells that aren't named, such as most elements' outer s, or in no orbital, as between the atoms. Most metals' empty p shells aren't projected on, so their neighbours' counts and shares take in part of that weight.", "The empty d shell of Ba is projected on for the shares, and not for the counts.", "The d shell of Ba is wide enough to take in part of the neighbours' states, so its weight at the Fermi level can be too high.", "These states are calculated without spin–orbit coupling, which would split Ba 5p and In 5p."], "structure": {"cell": {"a": 12.336, "b": 4.998, "c": 9.659, "beta": 111.46}, "sites": [["Ba", "2a", 0, 0, 0], ["Ba", "4i", 0.3661, 0, 0.3113], ["Ag", "4i", 0.1097, 0, 0.42], ["Ag", "4i", 0.2726, 0, 0.935], ["In", "4i", 0.3381, 0, 0.6739]], "relaxed_in": "r²SCAN", "starting_structure": "a calculated one from the Alexandria database"}, "values": {"filled_shells": {"Ba 5p": {"electrons_per_atom": 6.0, "centre_eV": -14.09, "lower_mark_eV": -14.5, "upper_mark_eV": -13.8}, "Ag 4d": {"electrons_per_atom": 9.9, "centre_eV": -4.83, "lower_mark_eV": -5.3, "upper_mark_eV": -4.4}, "In 5s": {"electrons_per_atom": 1.6, "centre_eV": -5.28, "lower_mark_eV": -6.7, "upper_mark_eV": -1.6}, "In 5p": {"electrons_per_atom": 2.8, "centre_eV": -1.68, "lower_mark_eV": -5.6, "upper_mark_eV": -0.2}}, "states_at_the_fermi_level_per_eV_per_atom": 0.65, "mean_states_per_eV_per_atom_in_ranges_from_the_fermi_level": {"−1.5 to 0 eV": 0.44, "−0.3 to 0 eV": 0.64, "0 to 0.3 eV": 0.57, "0 to 1.5 eV": 0.68}, "shares_at_the_fermi_level_percent": {"Ba 5d": 40, "In 5p": 38, "Ag 4d": 3, "In 5s": 2, "the rest": 18}, "states_at_the_fermi_level_per_eV_per_atom_of_its_element": {"Ba 5d": 0.77, "Ag 4d": 0.041, "In 5s": 0.047, "In 5p": 1.11}}, "ground_state": {"method": "r²SCAN", "program": "our DFT code", "energy_above_hull_meV_per_atom": 69, "magnetic_order": "none"}, "notes_on_the_results": {"notes": ["Within 1.5 eV of the Fermi level the density of states, per eV and atom and averaged over about 0.1 eV, is highest (0.88) at +0.45 eV. Within 1.5 eV of the Fermi level it is lowest (0.24) at the lower end of that range."]}, "run_times": {"this_property": ["Our DFT code, r²SCAN single point with density of states, 2 runs (9 atoms, 256 k-points, 1,568-point k-mesh for the density of states): 49 to 52 s each on 16 vCPUs (AMD EPYC).", "Of these, the runs added for the analysis of the shells (methods run: r²SCAN) used 14 vCPU-minutes.", "Of these, the runs added for the analysis of the Fermi level (methods run: r²SCAN) used 13 vCPU-minutes.", "A calculation may also rest on runs that weren't added for it."]}}